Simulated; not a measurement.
{"formula": "TaCo2Ru", "space_group": "P4/mmm", "property": "plasma frequency and Fermi velocity", "method": {"name": "r²SCAN", "program": "The DFT code and BoltzTraP2 26.3.1", "known_error": "In our tests on 28 metals, its plasma frequencies missed the measured ones by 13% in the median and were mostly too high, most of all in the magnets Fe and FeSn, at 1.7 and 2.6 times the measured."}, "notes": ["BoltzTraP2 interpolated the bands from 1183 irreducible k-points. The sums over the Fermi surface are at 300 K, without spin–orbit coupling. The plasma frequency is Drude's, unscreened. All electrons are taken to have one mean free path λ, which isn't calculated. Correlations that make electrons heavier are left out.", "These are the figures of the magnetic order that is given, and can change much with that order.", "The remaining notes are on the crystal's structure and ground state.", "r²SCAN puts the magnetic metals Cr, Fe and Co too low in energy beside many of their compounds, so one that has been made can seem unstable, most of all where that element is among its competing phases.", "r²SCAN can give a metal moments that are too large, or that the real one lacks, and can choose the wrong order."], "values": {"plasma_frequency_eV": 5.2, "rms_fermi_velocity_1e5_m_per_s": 5.09, "resistivity_times_mean_free_path_1e-16_ohm_m2": 9.71, "lowest_plasma_frequency_eV": 4.55, "highest_plasma_frequency_eV": 5.5, "resistivity_times_mean_free_path_along_best_axis_1e-16_ohm_m2": 8.57, "resistivity_times_mean_free_path_along_worst_axis_1e-16_ohm_m2": 13.2}, "structure": {"cell": {"a": 3.773, "c": 3.68}, "sites": [["Ta", "1a", 0, 0, 0], ["Co", "2e", 0, 0.5, 0.5], ["Ru", "1c", 0.5, 0.5, 0]], "relaxed_in": "r²SCAN", "starting_structure": "a calculated one from the Alexandria database"}, "ground_state": {"method": "r²SCAN", "program": "dft", "energy_above_hull_meV_per_atom": 61, "magnetic_order": "antiferromagnetic"}, "notes_on_the_results": {"notes": ["The plasma frequency is 5.50 eV in the ab plane and 4.55 along c, with a root mean square of 5.20. On their own k-mesh, these sums have 0.52 states per eV and atom at the Fermi level.", "The resistivity times λ is 8.57 × 10⁻¹⁶ Ω m² in the ab plane and 13.2 along c, with a harmonic mean of 9.71."]}, "run_times": {"this_property": ["r²SCAN single point with band energies, 8 runs (8 atoms, 1,944 k-points, spin-polarised): from 20 s (bands at 84 k-points) to 35 s (bands at 450 k-points) on 16 vCPUs (AMD EPYC), summing to 4.1 min.", "BoltzTraP2, band interpolation and Boltzmann transport, 4 runs (8 atoms, 16 bands): from 8 s (450 irreducible k-points) to 20 s (1,183 irreducible k-points) on 4 vCPUs (AMD EPYC), summing to 46 s.", "Together these used 68 vCPU-minutes."]}}